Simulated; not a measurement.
{"formula": "C24H28N2O6", "space_group": "P-1", "property": "spin–orbit splittings at the band edges", "method": {"name": "r²SCAN with spin–orbit coupling", "program": "dft", "known_error": "In our tests on 11 semiconductors with no atom heavier than tellurium, r²SCAN's split-off energies were typically 5% under the measured ones (in Carrier and Wei, arXiv:cond-mat/0403409), while its gaps are usually too narrow, and its spin splittings have had only one test against measurement (Sakano et al., arXiv:1205.3005)."}, "notes": ["The bands, and so the gap, were made self-consistent with spin–orbit coupling, with no atom moved.", "The crystal has an inversion, which with time reversal keeps every level twofold, so no band's spins are split.", "Coordinates of k are in the reciprocal axes of the conventional cell.", "The remaining notes are on the crystal's structure and ground state.", "In a crystal of molecules, the gap in r²SCAN+rVV10 was typically 35 to 45% narrower than by G₀W₀ in our tests."], "values": {"r²SCAN_gap_without_the_coupling_eV": 2.74, "r²SCAN_gap_with_the_coupling_eV": 2.74, "valence_top_at": "zone-boundary point k = (0, 0, 0.5)", "conduction_bottom_at": "near k = (−0.39, 0.06, 0.19)", "valence_spin_splitting_meV": 0, "valence_spin_splitting_coefficient_α_eV_Å": 0, "conduction_spin_splitting_meV": 0, "conduction_spin_splitting_coefficient_α_eV_Å": 0}, "structure": {"cell": {"a": 6.955, "b": 8.921, "c": 9.351, "alpha": 100.52, "beta": 101.96, "gamma": 107.99}, "sites": [["C", "2i", 0.0477, 0.4841, 0.1482], ["C", "2i", 0.125, 0.6345, 0.9638], ["C", "2i", 0.1727, 0.618, 0.1107], ["C", "2i", 0.1877, 0.8839, 0.5942], ["C", "2i", 0.2303, 0.1338, 0.7786], ["C", "2i", 0.2405, 0.0643, 0.635], ["C", "2i", 0.2747, 0.2995, 0.8312], ["C", "2i", 0.2951, 0.1681, 0.5409], ["C", "2i", 0.33, 0.3999, 0.7374], ["C", "2i", 0.3398, 0.3356, 0.5936], ["C", "2i", 0.3458, 0.0918, 0.1563], ["C", "2i", 0.3653, 0.2026, 0.305], ["H", "2i", -0.0017, 0.3743, 0.3069], ["H", "2i", 0.1465, 0.6862, 0.4246], ["H", "2i", 0.1844, 0.0507, 0.8468], ["H", "2i", 0.1816, 0.0135, 0.1], ["H", "2i", 0.2223, 0.739, 0.9351], ["H", "2i", 0.2171, 0.8754, 0.3823], ["H", "2i", 0.2641, 0.3505, 0.9425], ["H", "2i", 0.2662, 0.2759, 0.2897], ["H", "2i", 0.3093, 0.7086, 0.1968], ["H", "2i", 0.363, 0.5299, 0.7761], ["H", "2i", 0.3767, 0.4147, 0.5206], ["H", "2i", 0.4038, 0.1657, 0.0826], ["H", "2i", 0.4394, 0.0149, 0.1724], ["H", "2i", 0.5288, 0.2839, 0.3612], ["O", "2i", 0.0967, 0.4761, 0.2951], ["O", "2i", 0.1445, 0.8067, 0.6892], ["O", "2i", 0.2975, 0.0994, 0.4001], ["N", "2i", 0.1914, 0.8099, 0.4582]], "relaxed_in": "r²SCAN+rVV10", "starting_structure": "a measured one from the Crystallography Open Database"}, "ground_state": {"method": "r²SCAN+rVV10", "program": "dft", "energy_above_hull_meV_per_atom": 159, "magnetic_order": "none"}, "notes_on_the_results": {"notes": ["Without the coupling, neither edge is a threefold level that lies clear of the other bands, so no split-off energy is given.", "The remaining notes are on the crystal's structure and ground state.", "Its volume ends 9% smaller than in the measured structure from which it began. The calculation leaves out thermal and zero-point expansion."]}, "run_times": {"this_property": ["r²SCAN single point, 2 runs (60 atoms): 9 s (24 k-points) and 15 s (84 k-points) on 16 vCPUs (AMD EPYC).", "r²SCAN single point with band energies, 2 runs (60 atoms, 24 k-points): 12 s (bands at 29 k-points) and 23 s (bands at 86 k-points) on 16 vCPUs (AMD EPYC).", "r²SCAN+SOC single point with band energies (60 atoms, 24 k-points, with a search for the band edges over many further k-points): 28 s on 16 vCPUs (AMD EPYC).", "Together these used 23 vCPU-minutes."]}}